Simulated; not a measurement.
{"formula": "Ru2I5Br", "space_group": "Amm2", "property": "optical response and colour of a metal", "method": {"name": "r²SCAN+rVV10", "program": "dft", "known_error": "In our tests on 21 metals, its reflectance near 633 nm missed the measured one by 4 percentage points in the median, but by 19 to 28 in copper, TiN and AuAl₂, and in an earlier test by 38 in VN."}, "notes": ["The spectrum is that of independent particles, without local fields or spin–orbit coupling. The free electrons' damping isn't calculated, but taken as 0.1 eV. The transitions between bands are smeared by 0.1 eV, and their lifetimes, which would smooth peaks and dips, are left out.", "A reflectance is a flat surface's at normal incidence, and the colour is that of its mirror reflection in daylight. They and ε are means over polarisations. The film is free-standing and has that mean ε, and the sunlight is AM1.5G. The sphere is far smaller than the wavelength, and a value for a range is a mean over photon energy.", "Local fields would change ε most for light polarised perpendicular to its chains.", "The remaining notes are on the crystal's structure and ground state.", "The ground state's two gaps alone don't show whether spin–orbit coupling has inverted the bands."], "caution": "Some of these results are doubtful; see the notes after them.", "structure": {"cell": {"a": 6.149, "b": 12.091, "c": 6.877}, "sites": [["Ru", "4c", 0.2778, 0, 0], ["I", "2a", 0, 0, 0.3046], ["I", "4d", 0, 0.1513, 0.8413], ["I", "4e", 0.5, 0.1611, 0.1673], ["Br", "2b", 0.5, 0, 0.6962]], "relaxed_in": "r²SCAN+rVV10", "starting_structure": "a calculated one from the Open Quantum Materials Database"}, "values": {"unscreened_plasma_energy_of_free_electrons_eV": null, "polarisation_of_plasmon_and_onset": "none, as they are those of the mean ε", "lowest_plasmon_eV": null, "interband_onset_eV": null, "reflectance_percent": {"450 nm": 28, "550 nm": 34, "633 nm": 31, "650 nm": 31}, "permittivity_at_633_nm": {"ε1": 9.4, "ε2": 5.9}, "interband_ε2": {"0.5 eV": 2.4, "0.75 eV": 2.4, "1 eV": 1.5, "1.25 eV": 1.8, "1.5 eV": 4.4, "2 eV": 6.3, "3 eV": 7.2, "5 eV": 3.7}, "colour_CIELAB": {"L*": 64, "a*": -4, "b*": 5, "C*": 6}, "sunlight_absorbed_by_an_opaque_piece_percent": 69, "daylight_through_a_10_nm_film_percent": 45, "width_of_hyperbolic_range_eV": 0.0, "absorption_of_a_small_sphere_in_water_um2_per_um3": {"400 to 700 nm": 13, "700 to 1350 nm": 2.0}, "mean_interband_ε2_from_800_to_2500_nm": 2.4}, "ground_state": {"method": "r²SCAN+rVV10", "program": "dft", "energy_above_hull_meV_per_atom": 6, "magnetic_order": "none"}, "notes_on_the_results": {"notes": ["In this method it is a semimetal, whose few free carriers depend on how the Fermi level is smeared. Their plasma energy comes out about 0.3 eV (0.2 along a, 0.3 along b and 0.3 along c), which is too rough to count as a value, and the plasmon gets none either.", "Up to 8 eV, the mean ε₂ of the transitions between bands has 5 peaks, of which the lowest in energy and the most prominent are 2.8 at 0.6 eV, 8.5 at 1.7 eV, 8.5 at 2.4 eV and 6.4 at 3.7 eV. It is already over 1 at 0.3 eV, the lowest energy that is looked at, so no onset is given.", "At 633 nm, depending on the polarisation, it reflects 33% along a, 31% along b and 29% along c, a contrast of 4 points.", "Between 0.5 and 5 eV, a small sphere of it in water absorbs with its most prominent peak at 3.89 eV, where its cross-section for each volume is 38 μm² per μm³ and ε is 0.21 + 5.8i for the polarisation that absorbs most. The sphere's plasmon needs ε₁ near −3.5 and a small ε₂.", "From 4.45 eV to 5.09 eV, ε₁ is negative for one polarisation and positive for another. But to count as hyperbolic it has to be larger in size than ε₂ in both, and no such range is 0.05 eV wide. Within that stretch it comes nearest at 4.64 eV, where ε is −1.9 + 5.4i along a, 3.4 + 2.9i along b and 3.4 + 3.3i along c.", "The remaining notes are on the crystal's structure and ground state.", "The ground state's bands, in r²SCAN+rVV10, touch or overlap only slightly, and that functional can close a real gap."]}, "run_times": {"this_property": ["r²SCAN+rVV10 single point with independent-particle optics (8 atoms, 240 k-points, 120-point k-mesh for the optics, 142 bands, k·p interpolation between the k-points): 2.8 min on 4 vCPUs (Intel Xeon)."]}}